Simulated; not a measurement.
{"formula": "Ba3MnGe2O8", "space_group": "P-3m1", "property": "magnetic ground state among collinear orders", "method": {"name": "r²SCAN+U (U = 1.7 eV on Mn)", "program": "dft", "known_error": "On oxides and halides with a U in our tests, it told rightly whether a magnet has a net moment or is an antiferromagnet in 158 of 184, missed measured ordered moments by 0.3 μB on average, and gave an order to 10 of 11 that really have none. Its competing phases and elements may have used any of our builds. Put on one zero, their energies agreed within 0.13 meV per atom in nine of ten, but about one magnetic run in fifty ended in another state."}, "notes": ["The moments are spins alone, and a site's is that within a sphere whose radius is about 0.4 of its atom's shortest bond.", "In our tests on oxides of divalent Mn or Ni, the gap in r²SCAN with a U was mostly too narrow, by up to 1.8 eV.", "The nearest spins form triangles, whose three spins can't all be opposed. So a non-collinear order, which this search leaves out, may be lower."], "caution": "Some of these results are doubtful; see the notes after them.", "structure": {"cell": {"a": 5.784, "c": 7.429}, "sites": [["Ba", "1a", 0, 0, 0], ["Ba", "2d", "1/3", "2/3", 0.3419], ["Mn", "1b", 0, 0, 0.5], ["Ge", "2d", "1/3", "2/3", 0.779], ["O", "2d", "1/3", "2/3", 0.0103], ["O", "6i", 0.1707, 0.8293, 0.6846]], "relaxed_in": "r²SCAN+U (U = 1.7 eV on Mn)", "starting_structure": "a calculated one from the Alexandria database"}, "values": {"magnetic_order": "antiferromagnetic", "kind_of_order_is_decided_in_this_method": true, "net_moment_μB_per_formula_unit": 0.0, "site_moments_μB": {"Mn": [4.27, -4.27]}, "list_of_orders": [{"order": "the ground state's order (spins opposed in 2/3 of the Mn–Mn pairs at 5.78 Å and all at 7.43 Å)", "energy_meV_per_magnetic_atom": -3.4}, {"order": "spins opposed in 2/3 of the Mn–Mn pairs at 5.78 Å and none at 7.43 Å", "energy_meV_per_magnetic_atom": -3.3}, {"order": "spins opposed in none of the Mn–Mn pairs at 5.78 Å and all at 7.43 Å", "energy_meV_per_magnetic_atom": 0.0}, {"order": "parallel spins", "energy_meV_per_magnetic_atom": 0}]}, "ground_state": {"method": "r²SCAN+U", "program": "dft", "energy_above_hull_meV_per_atom": 4}, "notes_on_the_results": {"notes": ["By their coarse meshes of k-points, the list's energies can be several meV off.", "Spins are opposed in 2/3 of the Mn–Mn pairs at 5.78 Å and in all at 7.43 Å. The spins form alternating (011) layers, 4.2 Å apart.", "This is the lowest state found from four collinear starts. The list's distances and energies, per Mn, are from rougher runs with fewer k-points, on the structure relaxed from parallel spins. With the full k-points, and relaxed only where that promised a gain, this state lies 3.3 meV per Mn below parallel spins. Relaxing this order promised next to no gain, so its structure is the one to which the parallel start relaxed."]}}